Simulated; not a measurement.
{"formula": "Hf2Ni2Sn", "space_group": "P4/mbm", "property": "Mössbauer parameters", "of": {"nucleus": "119Sn"}, "method": {"name": "r²SCAN", "program": "dft", "known_error": "In our tests its isomer shifts missed 27 measured ones by 0.12 mm/s on average, and its splittings were typically a quarter off, and too large for tin(II)."}, "notes": ["The parameters are for atoms at rest. Velocities are for the γ ray of 23.87 keV. The splitting has the sign of eQVzz, for the excited level's tabulated quadrupole moment Q of −132 mb (Stone, IAEA, INDC(NDS)-0833, 2021).", "The isomer shift is against CaSnO₃ or SnO₂, from the density at the nucleus by a straight line that is fitted to the measured shifts of 27 sites. How well it ranks similar crystals hasn't been tested.", "Spin–orbit coupling is left out, which can move the gradients at and beside Hf and Sn. In our tests it moved some heavy elements' by next to nothing, and Bi's in Bi₂Se₃ by over half.", "The remaining notes are on the crystal's structure and ground state.", "A real form can lie above another if it is made at high pressure or temperature. DFT can also misrank two forms, as r²SCAN puts rutile above anatase, and hcp Co above bcc."], "structure": {"cell": {"a": 7.024, "c": 3.378}, "sites": [["Hf", "4g", 0.1658, 0.6658, 0], ["Ni", "4h", 0.374, 0.874, 0.5], ["Sn", "2b", 0, 0, 0.5]], "relaxed_in": "r²SCAN", "starting_structure": "a calculated one from the Materials Project"}, "values": {"sites": {"Sn": {"isomer_shift_mm_per_s": 1.45, "quadrupole_splitting_mm_per_s": -0.81, "Vzz_1e21_V_per_m2": 9.74, "asymmetry": 0, "Vzz_axis": "along c"}}}, "ground_state": {"method": "r²SCAN", "program": "dft", "energy_above_hull_meV_per_atom": 41, "magnetic_order": "none"}, "notes_on_the_results": {"notes": ["By Löwdin's projections, Sn's valence shell holds 1.29 s and 3.12 p electrons, of which the p orbital along the axis of Vzz holds 0.94 electrons, and the two across it 1.09 each on average. These counts move charge from anions to cations, so they compare only between sites with like neighbours, and to about 0.03 electron. In our tests an imbalance of under 0.2 electron followed the gradient poorly. In a few test crystals an s electron was worth about +3.6 mm/s of shift, and a p electron −0.4.", "The remaining notes are on the crystal's structure and ground state.", "Another structure of this formula, one from the Materials Project in space group P4_2/mnm, lies 11 meV per atom below the crystal."]}, "run_times": {"this_property": ["r²SCAN single point with electric field gradients (10 atoms, 2,352 k-points): 25 s on 16 vCPUs (AMD EPYC).", "r²SCAN single point with electric field gradients (10 atoms, 1,100 k-points): 40 s on 4 vCPUs (AMD EPYC).", "r²SCAN single point (10 atoms, 500 k-points): 41 s on 4 vCPUs (AMD EPYC).", "Together these used 12 vCPU-minutes."]}}